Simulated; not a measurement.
{"formula": "MgMnRh2", "space_group": "P4/mmm", "property": "electric field gradients and quadrupole couplings", "method": {"name": "r²SCAN", "program": "dft", "known_error": "In our tests on 74 crystals, none a known magnet or with a U, 83 quadrupole couplings lay typically 10% from the measured ones, but small ones can be far off, and in four salts with nearly degenerate d orbitals Fe's Mössbauer splittings were mostly 1.6 to 3 times too large."}, "notes": ["The gradients are for atoms at rest. Vzz is the tensor's principal value of largest size. A coupling is the size of eQVzz/h, for the isotope's tabulated quadrupole moment Q (Stone, IAEA, INDC(NDS)-0833, 2021).", "The remaining notes are on the crystal's structure and ground state.", "r²SCAN can give a metal moments that are too large, or that the real one lacks, and can choose the wrong order."], "caution": "Some of these results are doubtful; see the notes after them.", "structure": {"cell": {"a": 4.311, "c": 3.054}, "sites": [["Mg", "1a", 0, 0, 0], ["Mn", "1c", 0.5, 0.5, 0], ["Rh", "2e", 0, 0.5, 0.5]], "relaxed_in": "r²SCAN", "starting_structure": "a calculated one from the Open Quantum Materials Database"}, "values": {"sites": {"Mg": {"Vzz_1e21_V_per_m2": -0.02}, "Mn": {"Vzz_1e21_V_per_m2": 0.2, "asymmetry": 0.9, "Vzz_axis": "along c", "isotope": "55Mn", "quadrupole_coupling_size_MHz": 1.57, "highest_NQR_line_MHz": 0.422}, "Rh": {"Vzz_1e21_V_per_m2": -1.86, "asymmetry": 0.98}}}, "ground_state": {"method": "r²SCAN", "program": "dft", "energy_above_hull_meV_per_atom": 0, "magnetic_order": "antiferromagnetic"}, "notes_on_the_results": {"notes": ["By Löwdin's projections, Mn's d orbitals hold 5.48 electrons, and dxy + dx²−y² − (dxz + dyz)/2 − dz² is +0.01, with z along the axis of Vzz. These counts move charge from anions to cations, so they compare only between sites with like neighbours, and to about 0.03 electron. A positive imbalance makes Vzz more positive, but uneven p orbitals, which aren't counted, often outweigh it.", "At Mg and Rh, a coarser mesh of k-points may change the gradient by up to a quarter, or by 0.04 × 10²¹ V/m² where it is small.", "At Mg the asymmetry comes out as 0.91, and 25Mg's coupling and highest NQR line as 0.111 and 0.03 MHz. Only Vzz is given as a value, and it shows only that the gradient is near zero, since in a metal so small a one may be mostly the k-mesh's noise.", "The gradients are those of the magnetic state, whose order, uneven filling of the orbitals or slight distortion can give a site a gradient or an asymmetry that the structure's symmetry forbids. Where it makes a site's atoms differ, the largest is given. Vzz runs from −1.86 to +0.48 at Rh. An NQR line leaves out the hyperfine field of that order, which would split it.", "Where the asymmetry is near 1, Vzz's sign and axis say little."]}, "run_times": {"this_property": ["r²SCAN single point with electric field gradients, 2 runs (16 atoms, spin-polarised): 31 s (384 k-points) and 62 s (864 k-points) on 16 vCPUs (AMD EPYC).", "r²SCAN single point (16 atoms, 1,024 k-points, spin-polarised): 1.9 min on 16 vCPUs (AMD EPYC).", "Together these used 54 vCPU-minutes."]}}